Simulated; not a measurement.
{"formula": "Y7NBr12", "space_group": "R-3", "property": "band gap", "method": {"name": "HSE06, without phonons or spin–orbit coupling", "program": "dft", "known_error": "In our tests HSE06 closed several narrow gaps, of up to 0.3 eV, and an optical one of 0.75 eV. A zero can also be false where the real crystal has a lower symmetry."}, "notes": ["The calculation keeps the crystal's symmetry, so it could miss a gap that needs orbitals or charges to order, or atoms to pair."], "values": {"band_gap_eV": 0.0}, "structure": {"cell": {"a": 14.153, "c": 9.484}, "sites": [["Y", "3a", 0, 0, 0], ["Y", "18f", 0.0439, 0.1568, 0.3541], ["N", "3b", 0, 0, 0.5], ["Br", "18f", 0.0203, 0.5868, 0.1654], ["Br", "18f", 0.053, 0.1887, 0.8376]], "relaxed_in": "r²SCAN+rVV10", "starting_structure": "a calculated one from the Alexandria database"}, "ground_state": {"method": "r²SCAN+rVV10", "program": "dft", "energy_above_hull_meV_per_atom": 34, "band_gap_eV": 0.0, "magnetic_order": "none"}, "run_times": {"this_property": ["HSE06 single point with band energies (20 atoms, 3×3×3 k-mesh, bands at 6 k-points): 39 s on 16 vCPUs (AMD EPYC)."]}}